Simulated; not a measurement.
{"formula": "SrAu2ZnGe", "space_group": "Imm2", "property": "orbital make-up of the electronic states", "method": {"name": "r²SCAN, with Löwdin's projections of the states", "program": "our DFT code", "known_error": "In our tests on 61 crystals, our DFT code and VASP agreed within 0.05 eV on a centre and 1 point on a share nine times in ten, but another choice of orbitals often changes a share by 10 to 60% of itself, and typically moves a centre by 0.1 eV, or by 0.3 for an early metal's d and 0.7 for a metal's p."}, "notes": ["Our DFT code projects the states on free atoms' orbitals, made orthogonal by Löwdin's method, and our own script averages over energy, so counts and shares are approximate.", "A shell's centre is the mean energy of the middle 80% of its filled states, over all its element's atoms, and its marks are the means around their 10% and 90% points. Its count includes its share of the bonds, so a formally empty shell has one too.", "In our tests against measurement (in arXiv:1505.05245 and arXiv:2007.11150), r²SCAN put the d states of Zn and Cd 1.6 to 3.2 eV too high.", "Energies are from the Fermi level, and states are counted down to −12 eV, or −17 for Zn 3d, Ge 4s and Ge 4p. A shell may have gaps between its marks, so its centre is a mean and needn't be a level. Weight in a distant band can pull a mark far out, and the centre too.", "Densities of states are of both spins, and are converged to about 5%, except beside narrow peaks and in dips. Those at the Fermi level are averaged over about 0.1 eV, so beside a steep edge they take in its tail.", "The rest of the states lies in shells that aren't named, such as most elements' outer s, or in no orbital, as between the atoms. Most metals' empty p shells aren't projected on, so their neighbours' counts and shares take in part of that weight.", "The empty d shell of Sr is projected on for the shares, and not for the counts.", "The d shell of Sr is wide enough to take in part of the neighbours' states, so its weight at the Fermi level can be too high.", "These states are calculated without spin–orbit coupling, which would split Au 5d."], "values": {"filled_shells": {"Au 5d": {"electrons_per_atom": 9.7, "centre_eV": -4.79, "lower_mark_eV": -5.9, "upper_mark_eV": -3.2}, "Zn 3d": {"electrons_per_atom": 10.0, "centre_eV": -7.44, "lower_mark_eV": -7.6, "upper_mark_eV": -7.0}, "Ge 4s": {"electrons_per_atom": 1.7, "centre_eV": -8.75, "lower_mark_eV": -10.4, "upper_mark_eV": -2.3}, "Ge 4p": {"electrons_per_atom": 3.7, "centre_eV": -3.05, "lower_mark_eV": -6.3, "upper_mark_eV": -0.5}}, "states_at_the_fermi_level_per_eV_per_atom": 0.35, "mean_states_per_eV_per_atom_in_ranges_from_the_fermi_level": {"−1.5 to 0 eV": 0.41, "−0.3 to 0 eV": 0.33, "0 to 0.3 eV": 0.35, "0 to 1.5 eV": 0.33}, "shares_at_the_fermi_level_percent": {"Ge 4p": 32, "Sr 4d": 26, "Au 5d": 11, "Ge 4s": 2, "Zn 3d": 1, "the rest": 29}, "states_at_the_fermi_level_per_eV_per_atom_of_its_element": {"Sr 4d": 0.46, "Au 5d": 0.094, "Zn 3d": 0.009, "Ge 4s": 0.041, "Ge 4p": 0.57}}, "structure": {"cell": {"a": 4.444, "b": 4.506, "c": 10.737}, "sites": [["Sr", "2a", 0, 0, 0], ["Au", "2a", 0, 0, 0.3932], ["Au", "2b", 0, 0.5, 0.7338], ["Zn", "2b", 0, 0.5, 0.2546], ["Ge", "2a", 0, 0, 0.629]], "relaxed_in": "r²SCAN", "starting_structure": "a calculated one from the Alexandria database"}, "ground_state": {"method": "r²SCAN", "program": "our DFT code", "energy_above_hull_meV_per_atom": 46, "magnetic_order": "none"}, "notes_on_the_results": {"notes": ["Within 1.5 eV of the Fermi level the density of states, per eV and atom and averaged over about 0.1 eV, is highest (0.45) at −1.30 eV. Within 1.5 eV of the Fermi level it is lowest (0.30) at +0.50 eV."]}, "run_times": {"this_property": ["Our DFT code, r²SCAN single point with density of states, 2 runs (5 atoms, 9×9×9 k-mesh, 16×16×16 k-mesh for the density of states): 26 to 28 s each on 16 vCPUs (AMD EPYC).", "Of these, the runs added for the analysis of the shells (methods run: r²SCAN) used 7.5 vCPU-minutes.", "Of these, the runs added for the analysis of the Fermi level (methods run: r²SCAN) used 6.9 vCPU-minutes.", "A calculation may also rest on runs that weren't added for it."]}}